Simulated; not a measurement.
{"formula": "Al8SbAs7", "space_group": "F-43m", "property": "a dopant's or impurity's charge states, levels and formation energy", "of": {"defect": "interstitial Co"}, "series": ["Guests between the atoms in Al8SbAs7 (F-43m)", "Co between the atoms in different crystals"], "results": {"r²SCAN": {"method": {"name": "r²SCAN supercell at one k-point, searched from several starting structures in PBEsol, corrected for its size, and set against HSE06's band edges, with the energies of the states that are stable or nearly so from a larger supercell of 128 atoms at four k-points", "program": "VASP 6.6.1 for the supercells and the alignment of the band edges, and our DFT code for the host's permittivities, gap in HSE06 and competing phases, with our own scripts for the search, the relaxations and the size correction", "known_error": "As it's run here, against 10 measured levels of interstitials (all in Si or Ge), this method was 0.08 eV off on average, or 7% of the gap (18% at worst), where guessing mid-gap is 27% off. Any that it didn't find in the gap (2) count as at its edge. That passed our mark. The tests of the method as it's run here weren't blind: the calculation, and our rules for which values count, were refined after results on those cases had been seen, though nothing was fitted to them. Formation energies were checked only for 8 interstitial 3d metals in Si, and were 0.43 eV (16%) from measured ones on average, and mostly too low.", "formation_energies": "They are VASP's, all lowered by 0.03 eV, which is our DFT code's difference from it on single points at a charge of +1, each with its own elements. That is because VASP's PAW files here are lighter."}, "values": {"host_band_gap_in_HSE06_eV": 1.65, "stable_charges": [1, 0], "further_charges_may_be_stable": true, "transition_levels": [{"charges": "+1/0", "above_valence_band_eV": 1.6, "below_conduction_band_eV": 0.05}], "formation_energy_with_fermi_level_at_valence_band_top_eV": {"+1": 1.13, "0": 2.73, "-1": 4.42}, "formation_energy_with_fermi_level_in_mid_gap_eV": 1.96, "growth_for_these_energies": {"favours_the_defect": "most", "chemical_potentials_from_elements_at_0_K_eV": {"Co": -0.57}, "in_equilibrium_with": ["the phases into which the crystal would decompose, in its place", "solid CoSb₃ from the Materials Project", "solid AlSb from the Materials Project", "solid CoAl from the Materials Project"]}, "unpaired_electrons": {"+1": 2, "0": null}}, "bader_charges": {"method": "Bader's partition of r²SCAN's density in our DFT code, on VASP's structures and spins, in units of e. They are usually much smaller than formal charges.", "by_the_cell's_charge": {"+1": {"guest": 0.13, "nearest_neighbours": [{"element": "Al", "count": 4, "mean_charge": 2.07, "in_the_perfect_crystal": 2.08}, {"element": "Sb", "count": 1, "mean_charge": -1.86, "in_the_perfect_crystal": -1.97}, {"element": "As", "count": 5, "mean_charge": -2.01, "in_the_perfect_crystal": -2.09}]}, "0": {"guest": -0.39, "nearest_neighbours": [{"element": "Al", "count": 3, "mean_charge": 2.06, "in_the_perfect_crystal": 2.07}, {"element": "As", "count": 3, "mean_charge": -1.96, "in_the_perfect_crystal": -2.09}]}}}, "second_code": {"method": "Our DFT code repeated the stable states in r²SCAN as single points on VASP's structures and spins, with its own PAW files and its own energies of the elements. It then searched each for a lower electronic state, with the spin free and the atoms held. The structures, the band edges, any change in a larger supercell and any hydrogen-like estimate are taken from the first calculation, so those aren't checked.", "levels_above_valence_band": {"(+1/0)": {"VASP_eV": 1.6, "dft_eV": 1.64, "difference_as_percent_of_the_gap": 2.4}}, "formation_energy_from_the_elements_in_mid_gap": {"VASP_eV": 1.42, "dft_eV": 1.39, "difference_as_percent": -1.9}, "search_by_charge": {"+1": "It found no state more than 0.05 eV lower.", "0": "It found no state more than 0.05 eV lower."}}}, "HSE06": {"method": {"name": "HSE06 supercell at one k-point, with the atoms relaxed from where r²SCAN left them after a search in PBEsol, and corrected for its size, with r²SCAN's changes of energy in a larger supercell of 128 atoms at four k-points", "program": "Our DFT code, after the semilocal runs in VASP 6.6.1, with our own scripts for the search, the relaxations and the size correction", "known_error": "As it's run here, against 9 measured levels of interstitials (all in Si or Ge), this method was 0.13 eV off on average, or 12% of the gap (28% at worst), where guessing mid-gap is 26% off. Any that it didn't find in the gap (2) count as at its edge. That missed our pass mark, since it lacked over a fifth of the levels. It gave no value for 1 more. The tests of the method as it's run here weren't blind: the calculation, and our rules for which values count, were refined after results on those cases had been seen, though nothing was fitted to them."}, "values": {"host_band_gap_eV": 1.66, "stable_charges": [1, 0], "further_charges_may_be_stable": true, "transition_levels": [{"charges": "+1/0", "above_valence_band_eV": null, "below_conduction_band_eV": null}]}}, "DD-RSH-CAM": {"method": {"name": "DD-RSH-CAM supercell at one k-point, with the atoms relaxed from where r²SCAN left them after a search in PBEsol, and corrected for its size, with r²SCAN's changes of energy in a larger supercell of 128 atoms at four k-points", "program": "Our DFT code, after the semilocal runs in VASP 6.6.1, with our own scripts for the search, the relaxations and the size correction", "known_error": "As it's run here, against 9 measured levels of interstitials (all in Si or Ge), this method was 0.23 eV off on average, or 20% of the gap (54% at worst), and mostly too high, where guessing mid-gap is 26% off. Any that it didn't find in the gap (2) count as at its edge. That missed our pass mark, since it lacked over a fifth of the levels. It gave no value for 1 more. The tests of the method as it's run here weren't blind: the calculation, and our rules for which values count, were refined after results on those cases had been seen, though nothing was fitted to them."}, "values": {"host_band_gap_eV": 1.78, "stable_charges": [1, 0], "further_charges_may_be_stable": true, "transition_levels": [{"charges": "+1/0", "above_valence_band_eV": null, "below_conduction_band_eV": null}]}}}, "agreement": "The functionals r²SCAN, HSE06 and DD-RSH-CAM agree that this defect can turn positive (a donor level), and that it is stable at a charge of +1 and 0. A level counts here however deep it is, and needn't dope the crystal. Further charges may be stable in each. No level has a value in two of them. Levels that aren't settled in HSE06 and DD-RSH-CAM are left out of this comparison, and may differ more. These results aren't independent: the hybrids start from r²SCAN's structures and spins, or from each other's, and try no other charge, and r²SCAN takes HSE06's band edges.", "formation_energy_from_the_elements_in_mid_gap": {"about": "The guest comes from its element at 0 K, and any atom that it replaces returns to its own, so no compound limits their chemical potentials. The Fermi level is in the middle of HSE06's gap, and each method has its own lowest charge there. The elements have r²SCAN's structures and magnetic orders in each method, but for weak moments and moves worth under 0.05 eV, and any change that r²SCAN found in a larger supercell is added in each. Unless it's noted otherwise, the r²SCAN and rev-vdW-DF2 values are VASP's, shifted by our DFT code's difference from it on single points in r²SCAN. The HSE06 value comes from the same code and supercells as its levels, with no dispersion forces. The rev-vdW-DF2 value comes from single points in VASP on r²SCAN's structures and spins, at each charge within 0.5 eV of the lowest in r²SCAN. HSE06's and rev-vdW-DF2's formation energies haven't been checked against measurements.", "r²SCAN": {"program": "VASP, shifted towards our DFT code", "charge": 1, "energy_eV": 1.39}, "HSE06": {"no_value": "It isn't settled in this method."}, "rev-vdW-DF2": {"program": "VASP, shifted towards our DFT code", "charge": 1, "energy_eV": 1.78}, "agreement": {"on_the_sign": "they agree", "spread_eV": 0.39, "spread_as_percent_of_the_mean_size": 25}}, "explaining_quantities": {"about": "These are for the first supercell, and the charges that came out stable, except those whose energy is only an estimate. Each functional relaxes from the last one's structure, and stops once it's predicted to gain under 8 meV more (16 in r²SCAN, after its first step), so distances may be a few hundredths of an Å off its own minimum, or still the last one's. One k-point can split bonds that should be equal, by as much as 6% for a soft centre in a narrow gap, and so a splitting of that size doesn't show a real distortion. A guest's move off its site may be false too. Orbitals are Kohn–Sham ones at the supercell's one k-point, which misses the band edges, and count from that functional's own valence-band top with no correction for the cell's charge, so they aren't transition levels. The nearest atoms needn't all be bonded.", "host_band_edges_on_r²SCAN's_structure_with_the_mean_potentials_aligned": {"r²SCAN": {"valence_band_top_eV": 0.0, "conduction_band_bottom_eV": 1.37}, "HSE06": {"valence_band_top_eV": -0.25, "conduction_band_bottom_eV": 1.4}}, "host_static_permittivity_in_r²SCAN_principal_values": [10.5, 10.5, 10.5], "r²SCAN": {"moments_and_shares": "within VASP's atomic spheres", "by_charge": {"+1": {"nearest_atoms_Å": {"Al": [2.51, 2.6, 2.6, 2.64], "As": [2.77, 2.77, 2.91, 2.92, 2.92], "Sb": [2.84]}, "largest_move_of_a_host_atom_Å": 0.1, "the_cell's_moment_μB": 2, "moment_on_the_guest_μB": 1.8, "highest_filled_orbital": {"eV": -0.18, "percent_on_the_guest": 6}, "lowest_empty_orbital": {"eV": 1.59, "percent_on_the_guest": 34}}, "0": {"is_settled": false, "nearest_atoms_Å": {"As": [2.36, 2.44, 2.45], "Al": [2.44, 2.45, 2.45]}, "largest_move_of_a_host_atom_Å": 0.11, "the_cell's_moment_μB": 1, "moment_on_the_guest_μB": 1.14, "highest_filled_orbital": {"eV": 0.69, "percent_on_the_guest": 86}, "lowest_empty_orbital": {"eV": 1.55, "percent_on_the_guest": 80}}}}, "HSE06": {"moments_and_shares": "Hirshfeld's and Voronoi's, in our DFT code", "by_charge": {"+1": {"is_settled": false, "nearest_atoms_Å": {"Al": [2.55, 2.61, 2.61, 2.65], "As": [2.79, 2.79, 2.89, 2.9, 2.9], "Sb": [2.85]}, "largest_move_of_a_host_atom_Å": 0.11, "the_cell's_moment_μB": 2, "moment_on_the_guest_μB": 1.85, "highest_filled_orbital": {"eV": -0.21, "percent_on_the_guest": 1}, "lowest_empty_orbital": {"eV": 1.95, "percent_on_the_guest": 12}}}}, "DD-RSH-CAM": {"moments_and_shares": "Hirshfeld's and Voronoi's, in our DFT code", "by_charge": {"+1": {"is_settled": false, "nearest_atoms_Å": {"Al": [2.57, 2.62, 2.62, 2.66], "As": [2.8, 2.8, 2.88, 2.9, 2.9], "Sb": [2.87]}, "largest_move_of_a_host_atom_Å": 0.12, "the_cell's_moment_μB": 2, "moment_on_the_guest_μB": 1.96, "highest_filled_orbital": {"eV": -0.23, "percent_on_the_guest": 1}, "lowest_empty_orbital": {"eV": 2.1, "percent_on_the_guest": 10}}}}}, "structure": {"host": {"relaxed_in": "r²SCAN", "relaxed_by": "our DFT code", "cell": {"a": 11.485}, "sites": [["Al", "16e", 0.13, 0.13, 0.13], ["Al", "16e", 0.6246, 0.6246, 0.6246], ["Sb", "4a", 0, 0, 0], ["As", "4b", 0.5, 0.5, 0.5], ["As", "24g", 0.5005, 0.25, 0.25]], "starting_structure": "an ordered model of a disordered alloy, made by putting other elements into a structure from the Materials Project or the Crystallography Open Database and relaxing it with the learned potential PET-OMat"}, "defect_in_r²SCAN": {"supercell_vectors_Å": [[0.0, 11.485, 0.0], [-11.485, 0.0, 0.0], [0.0, 0.0, 11.485]], "the_16_nearest_atoms_from_the_guest_by_charge_Å": {"+1": [["Al", 1.48, 1.48, -1.4], ["Al", 1.4, -1.55, 1.54], ["Al", -1.55, 1.4, 1.54], ["Al", -1.6, -1.6, -1.37], ["As", 2.77, -0.07, 0.05], ["As", -0.07, 2.77, 0.05], ["Sb", -0.07, -0.07, -2.84], ["As", -0.07, -0.07, 2.91], ["As", -0.06, -2.92, 0.05], ["As", -2.92, -0.06, 0.05], ["Al", 4.17, 1.44, 1.43], ["Al", 1.43, 4.17, 1.43], ["Al", 4.23, -1.51, -1.4], ["Al", -1.52, 4.23, -1.4], ["Al", 1.37, 1.37, 4.35], ["Al", 1.37, -4.38, -1.4]], "0, not settled": [["As", -1.01, -1.88, 1.0], ["Al", 0.28, 2.41, -0.28], ["As", -1.05, 1.05, -1.94], ["As", 1.94, 1.05, 1.05], ["Al", 0.29, -0.22, 2.42], ["Al", -2.43, -0.22, -0.29], ["As", 1.83, -1.79, -1.83], ["Al", 0.43, -3.28, -0.42], ["Al", 3.31, -0.38, -0.41], ["Al", 0.41, -0.38, -3.31], ["Al", -2.43, 2.47, 2.43], ["As", -1.05, 3.97, 1.05], ["As", -1.06, 1.11, 3.95], ["As", -3.95, 1.11, 1.07], ["Sb", 1.8, -1.76, 3.89], ["Sb", -3.89, -1.76, -1.8]]}}}, "notes": {"on all the methods": ["Charges from +3 to −1 were calculated, in a supercell of 64 atoms whose images lie 11.5 Å apart. There, at one mean-value k-point, away from Γ, VASP relaxed 130 defect structures with PBEsol, and then, with r²SCAN, the best at each charge that the defect held. A relaxation stops, often at its first step in the second functional, once it is predicted to gain under 4 meV more in the first or 8 meV in the second (16 after its first step), and that gain is counted. One that runs out of steps may have up to 50 meV left. The size correction (after Kumagai and Oba) uses a static permittivity of 10.5. Of the structures in PBEsol, 72 began from random places, at charges of +1, 0 and −1. An earlier best structure at each such charge was also relaxed further in PBEsol, towards a tolerance of 0.2 meV. Where PBEsol left other forms near the best there, the lowest few were relaxed in r²SCAN too. Last, four in PBEsol began from the best structure of a nearby charge. That stage found no clearly lower state that is counted.", "Only its likeliest places and some random ones were calculated, so a lower one may have been missed.", "A guest that takes a host atom's site, and leaves that atom between the others, can count as this defect too, but the search often misses such forms. The values aren't compared with those of the two as separate defects, which may cost less.", "Only the nearest neighbours are listed, so longer bonds may be left out.", "Every value leaves out spin–orbit coupling, which in r²SCAN narrows the host's gap by 0.13 eV (9%).", "The host was relaxed with its symmetry kept. On a coarser k-mesh that both codes took, VASP's gap with the supercell's PAW files differs from our DFT code's in HSE06 by +0.020 eV (+1.2%), and in DD-RSH-CAM by +0.085 eV (+4.8%). The conduction-band bottom is set by our DFT code's gap, so depths below it from VASP's cells would change by as much against VASP's own.", "DD-RSH-CAM's share of exact exchange comes from the electronic permittivity in r²SCAN, and wasn't made self-consistent. Fitted to the screening in the random-phase approximation on r²SCAN's bands, its inverse range is 1.18 Å⁻¹.", "The search can still miss a lower structure. In 91 settled defects of a random sample, twelve further random starting structures at each charge that they held lowered the least energy at some Fermi level by over 0.1 eV in 11, in r²SCAN's first supercell. The median of those falls was 0.4 eV (17% of the gap), and the largest 1.9 eV. Counting unstable charges too, 27 of 424 states fell by over 0.1 eV. This record's search had one more round than was tested there, and how often that still misses a structure wasn't measured.", "To scale any error here, 0.1 eV is 6% of this crystal's gap in HSE06. The tests and other runs of ours that the methods' notes cite mostly used earlier builds of the programs."], "on r²SCAN": ["Aligned by the mean electrostatic potential, HSE06's valence-band top lies 0.25 eV below r²SCAN's, and its conduction-band bottom 0.03 eV above r²SCAN's, whose gap is 1.37 eV with the supercell's settings. Unless it is said below, a deep level stays put while those edges move, so its depth changes by that edge's shift.", "With r²SCAN, VASP also relaxed the states that are stable or nearly so in a larger supercell, of 128 atoms whose images lie 16.2 Å apart, and corrected them likewise. That changed their energies by +0.01 eV at +1, +0.06 eV at 0 and +0.04 eV at −1. In that cell they and the perfect crystal were last relaxed with four k-points in place of one, which by itself changed their energies by up to 0.04 eV. The results include those changes, while the structures are the first cell's. Any other charge takes the change of the nearest one that was repeated. Counting from the valence-band top, the first cell alone gave (+1/0) at 1.55 eV.", "No negative state was found to be stable in the gap (though the crossing (0/−1) lies only 0.03 eV inside the conduction band).", "At a charge of +1, with two unpaired electrons and 94% of the atoms' spin on one Co, it has 4 Al at 2.51 to 2.64 Å, 5 As at 2.77 to 2.92 Å and 1 Sb at 2.84 Å. At a charge of 0, with one unpaired electron and 90% of the atoms' spin on one Co, it has 3 As at 2.36 to 2.45 Å and 3 Al at 2.45 Å.", "These energies put the crystal 20 meV per atom above its competing phases of other formulas, which is within the functional's error, so it is taken as level with them, which narrows the chemical potentials' range or fixes them. From its element at 0 K, whatever else that would form, it costs 0.57 eV less.", "Where Co has a partly filled d or f shell, its levels are less sure, since r²SCAN misplaces such a shell. The spin isn't settled, since in the first supercell, with three unpaired electrons the charge of 0 lies only about 0.10 eV higher than with one. At a charge of +3 a state with four unpaired electrons lay lowest in PBEsol, but had some of its charge in a band. So the one that was kept, with no unpaired electrons, may be an excited state, and that charge more stable than it seems.", "With the Fermi level at the valence-band top, the formation energy is 2.59 eV at a charge of +3. By these runs that charge is never stable, and in a larger cell the defect may not keep it.", "The chemical potentials rest on energies at 0 K in r²SCAN, by our DFT code, of the elements, the host and any competing phases, each relaxed within its symmetry and searched for lower magnetic states in small cells. Those phases were picked from lists of known and predicted crystals by earlier calculations and learned potentials' estimates, so one may have been missed. Unmeasured cells that seem to be only the host with a little of the guest weren't counted."], "on HSE06": ["Our DFT code then relaxed the perfect cell and seven of the defect's structures in HSE06, on the same lattice. The perfect cell's atoms moved by up to 0.01 Å, which gained 0.00 eV, and the defect's structures were given the same moves beforehand. The valence-band top and the gap of 1.66 eV are HSE06's by our DFT code for the crystal's own cell, whose atoms were relaxed likewise, but on a k-mesh and with its symmetry kept. That widened the gap by 0.01 eV.", "At each structure's end our DFT code searched for a lower electronic state, with the net spin free. The atoms were held in that search, so it can miss a state that is lower only once they have moved. At a charge of +3 it found a state 1.05 eV lower, with a net moment of 2.0 μB, which isn't counted, since a carrier is in a band or a wide orbital there, which gains too much by exchange with itself in so small a cell. At a charge of −1 the state that counts is that search's, with opposed moments and no net spin, and lies 0.19 eV below the state with no net spin from which the search began, which is part of its gain on relaxing.", "With r²SCAN, VASP also relaxed the states that are stable or nearly so in a larger supercell, of 128 atoms whose images lie 16.2 Å apart, and corrected them likewise. That changed their energies by +0.01 eV at +1, +0.06 eV at 0 and +0.04 eV at −1. In that cell they and the perfect crystal were last relaxed with four k-points in place of one, which by itself changed their energies by up to 0.04 eV. HSE06 wasn't run in that cell, and its energies at those charges are given the same changes. Any other charge takes the change of the nearest one that was repeated.", "As the Fermi level rises through the gap, the defect's charge goes from +1 to 0. (+1/0) isn't settled: at a charge of 0, a further electron may well be held like the one before it, but this method can't show by how much. It isn't known whether the defect can turn negative.", "Counting from the valence-band top, the study from r²SCAN's energies, in HSE06's gap of 1.65 eV on r²SCAN's structure, has (+1/0) at 1.60 eV.", "At a charge of +1, with two unpaired electrons and 92% of the atoms' spin on one Co, it has 4 Al at 2.55 to 2.65 Å, 5 As at 2.79 to 2.90 Å and 1 Sb at 2.85 Å.", "At a charge of −1 it can rearrange, but the best such structure that was found misses being stable by 0.67 eV where it comes nearest: it has 3 Al at 2.39 Å and 3 As at 2.43 to 2.46 Å.", "The defect's own relaxation in HSE06 gained 0.11 eV at +3, 0.03 eV at +1, 0.02 eV at 0 and 0.22 eV at −1.", "Where Co has a partly filled d or f shell, its levels are less sure, since its starting structures and spins come from semilocal functionals, and a hybrid too can misplace such a shell.", "These further numbers aren't settled. By HSE06's own states, at +3, +1, 0 and −1, (+1/0) lies 0.08 eV inside the conduction band. The energy of so spread an electron depends on the cell. At its one k-point, the perfect crystal's lowest empty level lies 0.49 eV above the conduction-band bottom, and the electron gains up to 0.09 eV by exchange with itself."], "on DD-RSH-CAM": ["Our DFT code then relaxed the perfect cell and seven of the defect's structures in DD-RSH-CAM, on the same lattice. The perfect cell's atoms moved by up to 0.01 Å, which gained 0.00 eV, and the defect's structures were given the same moves beforehand. The valence-band top and the gap of 1.78 eV are DD-RSH-CAM's by our DFT code for the crystal's own cell, whose atoms were relaxed likewise, but on a k-mesh and with its symmetry kept. That hardly changed the gap. DD-RSH-CAM's share of exact exchange falls from 100% at short range to 12% at long range, which is the inverse of the crystal's electronic permittivity, and is half way between at 0.4 Å.", "At each structure's end our DFT code searched for a lower electronic state, with the net spin free. The atoms were held in that search, so it can miss a state that is lower only once they have moved. At a charge of −1 the state that counts is that search's, with two unpaired electrons, and lies 1.90 eV below the state with no net spin from which the search began, which is part of its gain on relaxing.", "With r²SCAN, VASP also relaxed the states that are stable or nearly so in a larger supercell, of 128 atoms whose images lie 16.2 Å apart, and corrected them likewise. That changed their energies by +0.01 eV at +1, +0.06 eV at 0 and +0.04 eV at −1. In that cell they and the perfect crystal were last relaxed with four k-points in place of one, which by itself changed their energies by up to 0.04 eV. DD-RSH-CAM wasn't run in that cell, and its energies at those charges are given the same changes. Any other charge takes the change of the nearest one that was repeated.", "As the Fermi level rises through the gap, the defect's charge goes from +1 to 0. (+1/0) isn't settled: at a charge of 0, a further electron may well be held like the one before it, but this method can't show by how much. It isn't known whether the defect can turn negative.", "Counting from the valence-band top, the study from r²SCAN's energies, in HSE06's gap of 1.7 eV, has (+1/0) at 1.60 eV. That puts (+1/0) 0.05 eV below HSE06's conduction-band bottom.", "At a charge of +1, with two unpaired electrons and 97% of the atoms' spin on one Co, it has 4 Al at 2.57 to 2.66 Å, 5 As at 2.80 to 2.90 Å and 1 Sb at 2.87 Å.", "In DD-RSH-CAM some of the charge is in a band at a charge of +3, so that state is left out.", "The defect's own relaxation in DD-RSH-CAM gained 0.04 eV at +1, 0.04 eV at 0 and 2.11 eV at −1.", "Where Co has a partly filled d or f shell, its levels are less sure, since its starting structures and spins come from semilocal functionals, and a hybrid too can misplace such a shell.", "These further numbers aren't settled. By DD-RSH-CAM's own states, at +3, +1, 0 and −1, (+1/0) lies 0.02 eV inside the conduction band. The energy of so spread an electron depends on the cell. At its one k-point, the perfect crystal's lowest empty level lies 0.48 eV above the conduction-band bottom, and the electron gains up to 0.19 eV by exchange with itself."]}, "run_times": ["HSE06 single point, with a search for lower states, in our DFT code (64 atoms): 432 s on 8 vCPUs (Intel Xeon).", "HSE06 relaxation, with a search for lower states, in our DFT code, 8 runs (64 to 65 atoms): 186 to 5,699 s each on 8 vCPUs (AMD EPYC, Intel Xeon).", "HSE06 band edges of the host in our DFT code, 2 runs (16 atoms): 21 to 51 s each on 16 vCPUs (AMD EPYC, Intel Xeon).", "HSE06 relaxation of the host's own cell in our DFT code (16 atoms): 30 s on 8 vCPUs (AMD EPYC).", "DD-RSH-CAM single point, with a search for lower states, in our DFT code (64 atoms): 386 s on 8 vCPUs (Intel Xeon).", "DD-RSH-CAM relaxation, with a search for lower states, in our DFT code, 8 runs (64 to 65 atoms): 284 to 11,818 s each on 8 vCPUs (AMD EPYC, Intel Xeon).", "DD-RSH-CAM band edges of the host in our DFT code (16 atoms): 75 s on 16 vCPUs (Intel Xeon).", "DD-RSH-CAM relaxation of the host's own cell in our DFT code (16 atoms): 45 s on 8 vCPUs (AMD EPYC).", "HSE06 single point of a reference in our DFT code (2 atoms): 239 s on 8 vCPUs (AMD EPYC).", "r²SCAN single point, with a search for lower states, in our DFT code, 3 runs (64 to 65 atoms): 108 to 276 s each on 8 vCPUs (Intel Xeon).", "r²SCAN single point of a reference in our DFT code (2 atoms): 28 s on 8 vCPUs (AMD EPYC)."]}